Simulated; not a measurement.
{"formula": "Ti2VIr", "space_group": "P4_2/mmc", "property": "Mössbauer parameters", "of": {"nucleus": "193Ir"}, "method": {"name": "r²SCAN", "program": "dft", "known_error": "These runs use the DFT code's usual PAW data, as the ground state did."}, "notes": ["The hyperfine field rests on the calculated magnetic order, leaves out its orbital and dipolar parts, which can be as large, and isn't given as a value. It has hardly been tested at this nucleus, and may be several times off.", "Spin–orbit coupling is left out, which can move the gradients at and beside Ir. In our tests it moved some heavy elements' by next to nothing, and Bi's in Bi₂Se₃ by over half.", "The gradients are those of the magnetic state, whose order, uneven filling of the orbitals or slight distortion can give a site a gradient or an asymmetry that the structure's symmetry forbids."], "caution": "The crystal's structure or ground state is in some doubt; see the notes after the results.", "structure": {"cell": {"a": 4.962, "c": 4.824}, "sites": [["Ti", "4j", 0.2521, 0, 0], ["V", "2f", 0.5, 0.5, 0.25], ["Ir", "2c", 0, 0.5, 0]], "relaxed_in": "r²SCAN", "starting_structure": "a calculated one from the Open Quantum Materials Database"}, "values": {"sites": {"Ir": {"isomer_shift_mm_per_s": 2.17, "quadrupole_splitting_mm_per_s": -0.7, "Vzz_1e21_V_per_m2": -4.24, "asymmetry": 0.65, "Vzz_axis": "at right angles to c", "contact_hyperfine_field_T": null}}}, "ground_state": {"method": "r²SCAN", "program": "dft", "energy_above_hull_meV_per_atom": 78, "magnetic_order": "antiferromagnetic", "kind_of_order_is_decided_in_this_method": false}, "notes_on_the_results": {"notes": ["The parameters are for atoms at rest. Velocities are for the γ ray of 73 keV. The splitting has the sign of eQVzz, for the ground level's tabulated quadrupole moment Q of +751 mb (Stone, IAEA, INDC(NDS)-0833, 2021).", "At Ir the calculation gives a contact hyperfine field of size 1.6 T.", "By Löwdin's projections in the DFT code, Ir's d orbitals hold 7.94 electrons, and dxy + dx²−y² − (dxz + dyz)/2 − dz² is +0.03, with z along the axis of Vzz. These counts move charge from anions to cations, so they compare only between sites with like neighbours, and to about 0.03 electron. A positive imbalance makes Vzz more positive, but uneven p orbitals, which aren't counted, often outweigh it.", "The isomer shift is against Ir metal, from the density at the nucleus by a straight line that is fitted to the measured shifts of 7 sites. So few sites make the known error itself unsure, and five of them are complex ions, which we calculated in salts of our own choice.", "The remaining notes are on the crystal's structure and ground state.", "The crystal lies 78 meV per atom above another structure of this formula, one from the Materials Project in space group Fm-3m.", "The magnetic order is undecided, since the lowest states are too close to rank with confidence. DFT often gives a metal weak moments that the real one lacks, so this one's may not be real."]}, "run_times": {"this_property": ["r²SCAN single point with electric field gradients (8 atoms, 3,380 k-points, spin-polarised): 80 s on 16 vCPUs (Intel Xeon).", "r²SCAN single point with electric field gradients on a coarser k-mesh as a check (8 atoms, 1,458 k-points, spin-polarised): 3.2 min on 4 vCPUs (Intel Xeon).", "r²SCAN single point (8 atoms, 686 k-points, spin-polarised): 35 s on 16 vCPUs (AMD EPYC).", "Together these used 44 vCPU-minutes."]}}